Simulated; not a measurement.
{"formula": "Sr(NO3)2", "space_group": "Pa-3", "property": "point defect", "of": {"defect": "Li on Sr's site"}, "method": {"name": "HSE06 supercell at one k-point, with the atoms held where r²SCAN left them after a search in PBEsol, and corrected for its size", "program": "VASP 6.6.1, with our DFT code for the band gap and the permittivities, and pydefect 0.10.1 for the correction", "known_error": "Only two deep acceptors' levels were checked, which were 0.06 and 0.13 eV deeper than measured; it binds localised holes less deeply than our study in r²SCAN, by up to 2 eV in the widest gaps."}, "notes": ["Charges from +1 to −1 were calculated, in a supercell of 72 atoms whose images lie 11.0 Å apart. There, at one mean-value k-point, away from Γ, VASP relaxed ten defect structures with PBEsol, and then, with r²SCAN, the best at each charge that the defect held. A relaxation stops, often at its first step in the second functional, once it is predicted to gain under 4 meV more in the first or 8 meV in the second, and that gain is counted. One that runs out of steps may have up to 50 meV left. The size correction (after Kumagai and Oba) uses a static permittivity of 5.6.", "Only the nearest neighbours are listed, so longer bonds may be left out.", "The remaining notes are on the crystal's structure and ground state.", "The gap in r²SCAN is typically 20 to 30% too narrow, by our tests."], "caution": "Some of these results are doubtful; see the notes after them.", "values": {"host_band_gap_eV": 5.88, "stable_charges": [0, -1], "further_charges_may_be_stable": true, "transition_levels": [{"charges": "0/-1", "above_valence_band_eV": 1.1, "below_conduction_band_eV": 4.78}]}, "structure": {"cell": {"a": 7.767}, "sites": [["Sr", "4a", 0, 0, 0], ["N", "8c", 0.3412, 0.3412, 0.3412], ["O", "24d", 0.0273, 0.7296, 0.7806]], "relaxed_in": "r²SCAN", "starting_structure": "a measured one from the Crystallography Open Database"}, "ground_state": {"method": "r²SCAN", "program": "our DFT code", "energy_above_hull_meV_per_atom": 0, "magnetic_order": "none"}, "notes_on_the_results": {"notes": ["VASP then ran HSE06 on two of the defect's structures and on the perfect cell, with the atoms held. Those are the states that were stable in r²SCAN or might become so, and the hybrid hasn't tested any other charge. The valence-band top is the perfect cell's highest level, moved by r²SCAN's step from its k-point to the true top, and the gap of 5.9 eV is HSE06's by our DFT code.", "As the Fermi level rises through the gap, the defect's charge goes from 0 to −1. (0/−1) lies 1.10 eV above the valence-band top and 4.78 eV below the conduction-band bottom. No positive state was found to be stable in the gap (but no starting structure put a second hole into the first one's distortion).", "Counting from the valence-band top, the study from r²SCAN's energies, in the same gap, has (0/−1) at 2.44 eV. That study's energy at a charge of 0 isn't plain r²SCAN's, whose self-interaction tends to spread a carrier. The trapped hole's energy is taken from its orbital, as calculated in the same structure without that carrier.", "At a charge of −1, it has 6 O at 2.02 to 3.00 Å and 3 N at 2.85 to 2.88 Å, where Sr had 12 O at 2.71 to 2.82 Å and 6 N at 3.17 Å (of which 3 N are now 3.70 to 3.77 Å away and 6 O are now 3.05 to 3.58 Å away), and lies 0.9 Å off the site. At a charge of 0, with one unpaired electron and 50% of the atoms' spin on one O, it has 7 O at 1.96 to 2.96 Å and 3 N at 2.79 to 2.84 Å, where Sr had 12 O at 2.71 to 2.82 Å and 6 N at 3.17 Å (of which 3 N are now 3.45 to 3.90 Å away and 5 O are now 3.08 to 3.78 Å away), and lies 1.1 Å off the site.", "At a charge of 0, HSE06 leaves a force of 1.0 eV/Å, net of any in the perfect cell, on an atom, so that state might gain up to some tenths of an eV by relaxing. With self-interaction taken out, the study in r²SCAN traps a hole 2.44 eV from the valence-band top, at a charge of 0. Methods can differ by half an eV or more on such a carrier, even on one structure.", "HSE06 often makes so wide a gap too narrow, by a few tenths of an eV or, in the widest, by over 2 eV, so levels may lie further from one edge or both than is given, and one just inside the true gap may be missed."]}, "run_times": {"this_property": ["Our DFT code, r²SCAN single point (36 atoms, 3×3×3 k-mesh): 7 s on 4 vCPUs (Intel Xeon 6975P-C).", "Our DFT code, HSE06 single point (36 atoms, 3×3×3 k-mesh): 44 s on 16 vCPUs (AMD EPYC).", "Our DFT code, HSE06 single point with band energies (36 atoms, 3×3×3 k-mesh, bands at 1 k-point): 76 s on 16 vCPUs (AMD EPYC).", "Our DFT code, r²SCAN single point with band energies (36 atoms, 54 k-points, bands at 4 k-points): 16 s on 4 vCPUs (AMD EPYC).", "Our DFT code, r²SCAN DFPT Γ-point phonons, permittivity and Born charges with their ground state (36 atoms, 3×3×3 k-mesh, further k-points of its own for the field's response): 47 s on 16 vCPUs (AMD EPYC).", "pydefect, finite-size charge corrections, 19 runs: 2 to 4 s each on 4 vCPUs, summing to 53 s.", "Its runs, timed or not, include those on the perfect crystal, and the semilocal search for the defect's structures."]}}